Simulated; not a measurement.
{"formula": "C6H8K2O8", "space_group": "P2_1/c", "property": "band gap", "method": {"name": "HSE06, without phonons or spin–orbit coupling, but for the values that name the coupling", "program": "dft"}, "notes": ["HSE06's band edges were sought on its k-mesh, at points where the ground state's bands lie at or near their edges, and where its own levels pointed to a narrower gap. So a place that symmetry doesn't fix is usually taken from those bands, and is only rough.", "Coordinates of k are in the reciprocal axes of the conventional cell."], "values": {"band_gap_eV": 6.65, "gap_type": "indirect", "valence_top_at": "Γ", "conduction_bottom_at": "near k = (0.05, 0.41, −0.02)", "least_direct_gap_eV": 6.69, "least_direct_gap_at": "zone-boundary point k = (0.5, 0, 0)", "band_gap_with_spin_orbit_eV": 6.65}, "structure": {"cell": {"a": 4.898, "b": 7.067, "c": 13.028, "beta": 95.1}, "sites": [["K", "4e", 0.0421, 0.1991, 0.1828], ["H", "4e", 0.0856, 0.1928, 0.9294], ["H", "4e", 0.2553, 0.5301, 0.0622], ["H", "4e", 0.3678, 0.6804, 0.4767], ["H", "4e", 0.4529, 0.5245, 0.8054], ["C", "4e", 0.4369, 0.6411, 0.6374], ["C", "4e", 0.4709, 0.5525, 0.0487], ["C", "4e", 0.4856, 0.2333, 0.9619], ["O", "4e", 0.1944, 0.6666, 0.659], ["O", "4e", 0.2225, 0.1873, 0.9896], ["O", "4e", 0.3519, 0.52, 0.8679], ["O", "4e", 0.3861, 0.0497, 0.8061]], "relaxed_in": "r²SCAN+rVV10", "starting_structure": "a measured one from the Crystallography Open Database"}, "ground_state": {"method": "r²SCAN+rVV10", "program": "dft", "energy_above_hull_meV_per_atom": 140, "band_gap_eV": 5.35, "magnetic_order": "none"}, "notes_on_the_results": {"notes": ["Spin–orbit coupling doesn't change the gap in r²SCAN on this structure, and so is taken not to change HSE06's."], "on_the_method": {"known_error": "In our tests on 19 crystals other than halides to which it gave over 6 eV, HSE06 missed the measured gap, mostly an edge of absorption, by 0.65 eV on average, and was usually too narrow."}}, "run_times": {"this_property": ["HSE06 single point with band energies (48 atoms, 18 k-points, bands at 8 k-points): 48 s on 16 vCPUs (AMD EPYC).", "r²SCAN single point, 2 runs (48 atoms): 7 s (24 k-points) and 16 s (96 k-points) on 16 vCPUs (AMD EPYC).", "r²SCAN single point with band energies, 2 runs (48 atoms, 24 k-points): 12 s (bands at 27 k-points) and 16 s (bands at 61 k-points) on 16 vCPUs (AMD EPYC).", "r²SCAN+SOC single point with band energies (48 atoms, 24 k-points, with a search for the band edges over many further k-points): 22 s on 16 vCPUs (AMD EPYC).", "Together these used 32 vCPU-minutes.", "Of these, the runs added for a study of the band edges with spin–orbit coupling (methods run: r²SCAN, r²SCAN+SOC) used 19 vCPU-minutes.", "A calculation may also rest on runs that weren't added for it."]}}